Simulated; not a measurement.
{"formula": "Zn3Sb4O6F6", "space_group": "I-43m", "property": "band gap", "method": {"name": "HSE06, without phonons or spin–orbit coupling, but for the values that name the coupling", "program": "dft"}, "notes": ["The change that spin–orbit coupling makes to the gap is from HSE06 made self-consistent with it."], "structure": {"cell": {"a": 8.166}, "sites": [["Zn", "6b", 0, 0.5, 0.5], ["Sb", "8c", 0.1608, 0.1608, 0.1608], ["O", "12e", 0.2498, 0, 0], ["F", "12d", 0.25, 0.5, 0]], "relaxed_in": "r²SCAN", "starting_structure": "a measured one from the Crystallography Open Database"}, "values": {"band_gap_eV": 4.56, "gap_type": "direct", "valence_top_at": "H", "conduction_bottom_at": "H", "least_direct_gap_eV": 4.56, "band_gap_with_spin_orbit_eV": 4.48, "least_direct_gap_with_spin_orbit_eV": 4.48}, "ground_state": {"method": "r²SCAN", "program": "dft", "energy_above_hull_meV_per_atom": 0, "band_gap_eV": 3.53, "band_gap_with_spin_orbit_eV": 3.5, "magnetic_order": "none"}, "notes_on_the_results": {"on_the_method": {"known_error": "In our tests on crystals other than halides to which it gave 4 to 6 eV, HSE06 missed 14 measured band gaps by 0.4 eV on average, nearly always too narrow, and 28 edges of absorption by as much, either way."}}, "run_times": {"this_property": ["HSE06 single point with band energies (19 atoms, 3×3×3 k-mesh, bands at 1 k-point): 26 s on 16 vCPUs (AMD EPYC).", "HSE06+SOC single point with band energies (19 atoms, 3×3×3 k-mesh, bands at 1 k-point): 1.7 min on 32 vCPUs (AMD EPYC).", "Together these used 62 vCPU-minutes."]}}